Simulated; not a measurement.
{"formula": "MoCrFe", "space_group": "Imma", "property": "electric field gradients and quadrupole couplings", "method": {"name": "r²SCAN", "program": "dft", "known_error": "In our tests on 74 crystals, none a known magnet or with a U, 83 quadrupole couplings lay typically 10% from the measured ones, but small ones can be far off, and in four salts with nearly degenerate d orbitals Fe's Mössbauer splittings were mostly 1.6 to 3 times too large."}, "notes": ["The gradients are for atoms at rest. Vzz is the tensor's principal value of largest size. A coupling is the size of eQVzz/h, for the isotope's tabulated quadrupole moment Q (Stone, IAEA, INDC(NDS)-0833, 2021).", "The remaining notes are on the crystal's structure and ground state.", "r²SCAN puts the magnetic metals Cr, Fe and Co too low in energy beside many of their compounds, so one that has been made can seem unstable, most of all where that element is among its competing phases.", "r²SCAN can give a metal moments that are too large, or that the real one lacks, and can choose the wrong order."], "caution": "Some of these results are doubtful; see the notes after them.", "structure": {"cell": {"a": 4.682, "b": 4.721, "c": 6.901}, "sites": [["Mo", "4e", 0, 0.25, 0.6253], ["Cr", "4c", 0.25, 0.25, 0.25], ["Fe", "4a", 0, 0, 0]], "relaxed_in": "r²SCAN", "starting_structure": "a calculated one from the Alexandria database"}, "values": {"sites": {"Mo": {"Vzz_1e21_V_per_m2": 0.58, "asymmetry": 0.07, "isotope": "95Mo", "quadrupole_coupling_size_MHz": 0.307, "highest_NQR_line_MHz": 0.092}, "Cr": {"Vzz_1e21_V_per_m2": -1.74, "asymmetry": 0.15, "isotope": "53Cr", "quadrupole_coupling_size_MHz": 6.29, "highest_NQR_line_MHz": 3.16}, "Fe": {"Vzz_1e21_V_per_m2": -3.01, "asymmetry": 0.56}}}, "ground_state": {"method": "r²SCAN", "program": "dft", "energy_above_hull_meV_per_atom": 243, "magnetic_order": "antiferromagnetic"}, "notes_on_the_results": {"notes": ["Among the atoms of Cr, Vzz lies along 2 different directions.", "By Löwdin's projections, Cr's d orbitals hold 5.26 electrons, and dxy + dx²−y² − (dxz + dyz)/2 − dz² is −0.06, with z along the axis of Vzz. These counts move charge from anions to cations, so they compare only between sites with like neighbours, and to about 0.03 electron. A positive imbalance makes Vzz more positive, but uneven p orbitals, which aren't counted, often outweigh it.", "At Mo and Fe, a coarser mesh of k-points may change the gradient by up to a quarter, or by 0.04 × 10²¹ V/m² where it is small.", "The gradients are those of the magnetic state, whose order, uneven filling of the orbitals or slight distortion can give a site a gradient or an asymmetry that the structure's symmetry forbids. Where it makes a site's atoms differ, the largest is given. Vzz runs from −1.74 to −1.54 at Cr. An NQR line leaves out the hyperfine field of that order, which would split it.", "The remaining notes are on the crystal's structure and ground state.", "In its magnetic order, a distortion strains the crystal by up to 0.5%, which is averaged out in the structure that is given."]}, "run_times": {"this_property": ["r²SCAN single point with electric field gradients, 2 runs (12 atoms, spin-polarised): 69 s (576 k-points) and 86 s (1,200 k-points) on 16 vCPUs (AMD EPYC).", "r²SCAN single point (12 atoms, 576 k-points, spin-polarised): 73 s on 16 vCPUs (AMD EPYC).", "Together these used 61 vCPU-minutes."]}}